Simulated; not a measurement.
{"formula": "Sr2MnRh3Ge4", "space_group": "P-4m2", "property": "magnetic moments under pressure", "method": {"name": "r²SCAN, from cells of slightly less and more volume with the shape and atoms relaxed, at 0 K", "program": "dft", "known_error": "In our tests of r²SCAN on three strongly magnetic metals, the net moment's fall with pressure was within 12% of the measured one in two of them, but three times too small in YFe₂, and in 29 crystals whose d ln m/d ln V was 1 or more, another meta-GGA found no magnetic order in half, and typically differed by a factor of two in the rest."}, "notes": ["The remaining notes are on the crystal's structure and ground state.", "r²SCAN can give a metal moments that are too large, or that the real one lacks, and can choose the wrong order."], "caution": "The crystal's structure or ground state is in some doubt; see the notes after the results.", "structure": {"cell": {"a": 4.29, "c": 10.38}, "sites": [["Sr", "2g", 0, 0.5, 0.2532], ["Mn", "1a", 0, 0, 0], ["Rh", "1b", 0.5, 0.5, 0], ["Rh", "2g", 0, 0.5, 0.6213], ["Ge", "1c", 0.5, 0.5, 0.5], ["Ge", "1d", 0, 0, 0.5], ["Ge", "2g", 0, 0.5, 0.8699]], "relaxed_in": "r²SCAN", "starting_structure": "a calculated one from the Alexandria database"}, "values": {"log_moment_slope_with_log_volume": 0.51, "hydrostatic_bulk_modulus_GPa": 97.2}, "ground_state": {"method": "r²SCAN", "program": "dft", "energy_above_hull_meV_per_atom": 131, "magnetic_order": "ferromagnetic", "kind_of_order_is_decided_in_this_method": false}, "notes_on_the_results": {"notes": ["With 2% less and more volume (steps of 0.02 in ln V), and the shape and atoms relaxed, in the same magnetic order, the pressure changes by +2.03 and −1.86 GPa, which is a bulk modulus of 97.2 GPa. Each 1% of volume changes a by 0.38% and c by 0.24%.", "The integral of the spin density's size, which is 0.48 μB per atom, changes by −1.09% when squeezed and by +0.95% when stretched, so d ln m/d ln V is 0.51. The net moment changes by −0.085 and +0.077 μB per formula unit.", "The remaining notes are on the crystal's structure and ground state.", "The magnetic order is undecided, since the lowest states are too close to rank with confidence."]}, "run_times": {"this_property": ["r²SCAN relaxation in a fixed cell, 7 runs (10 atoms, 486 k-points, spin-polarised): from 16 s (2 steps) to 74 s (4 steps) on 16 vCPUs, summing to 4.6 min."]}}